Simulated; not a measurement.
{"formula": "ZrMn2BC", "space_group": "Cmcm", "property": "magnetic moments under pressure", "method": {"name": "r²SCAN, from cells of slightly less and more volume with the shape and atoms relaxed, at 0 K", "program": "dft", "known_error": "In our tests of r²SCAN on three strongly magnetic metals, the net moment's fall with pressure was within 12% of the measured one in two of them, but three times too small in YFe₂, and in 29 crystals whose d ln m/d ln V was 1 or more, another meta-GGA found no magnetic order in half, and typically differed by a factor of two in the rest."}, "notes": ["r²SCAN can give V, Cr or Mn moments that are too large, or that the real metal lacks, and may then make it far too soft. In one test, on ten metals in which a third or more of the atoms were of those elements and had at least 1 μB, three bulk moduli were 24 to 43% below the measured ones, and the rest within 18%.", "The remaining notes are on the crystal's structure and ground state.", "r²SCAN can give a metal moments that are too large, or that the real one lacks, and can choose the wrong order."], "values": {"log_moment_slope_with_log_volume": 2.71, "hydrostatic_bulk_modulus_GPa": 189}, "structure": {"cell": {"a": 3.312, "b": 10.147, "c": 6.618}, "sites": [["Zr", "4c", 0, 0.4555, 0.25], ["Mn", "8f", 0, 0.1778, 0.0643], ["B", "4c", 0, 0.7411, 0.25], ["C", "4a", 0, 0, 0]], "relaxed_in": "r²SCAN", "starting_structure": "a calculated one from the Alexandria database"}, "ground_state": {"method": "r²SCAN", "program": "dft", "energy_above_hull_meV_per_atom": 122, "magnetic_order": "antiferromagnetic"}, "notes_on_the_results": {"notes": ["With 2% less and more volume (steps of 0.02 in ln V), and the shape and atoms relaxed, in the same magnetic order, the pressure changes by +3.97 and −3.59 GPa, which is a bulk modulus of 189 GPa. Each 1% of volume changes a by 0.28%, b by 0.42% and c by 0.30%.", "The integral of the spin density's size, which is 0.91 μB per atom, changes by −5.45% when squeezed and by +5.41% when stretched, so d ln m/d ln V is 2.71."]}, "run_times": {"this_property": ["r²SCAN relaxation in a fixed cell, 6 runs (10 atoms, 750 k-points, spin-polarised): from 30 s (1 step) to 58 s (4 steps) on 16 vCPUs (Intel Xeon), summing to 4.5 min."]}}